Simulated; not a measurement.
{"formula": "Cu2FeScO4", "space_group": "P-3m1", "property": "band gap", "method": {"name": "HSE06, without phonons or spin–orbit coupling", "program": "dft", "known_error": "In our tests on 44 magnetic insulators of 3d metals, HSE06 missed the measured gap, mostly an edge of absorption, by 0.7 eV on average, and was usually too wide."}, "notes": ["Whether the gap is direct is judged in the zone of the magnetic cell, which is 4 times as large as the crystal's primitive cell and folds its bands.", "The remaining notes are on the crystal's structure and ground state.", "r²SCAN binds monovalent Cu in oxides too weakly against divalent Cu and the metal, by about 0.1 eV for each Cu atom in our test against measurement. So it makes Cu₂O unstable against CuO and Cu, though the real one is stable.", "r²SCAN+U can choose the wrong magnetic order, or give one to a crystal that really has none."], "caution": "The crystal's structure or ground state is in some doubt; see the notes after the results.", "values": {"band_gap_eV": 2.03, "gap_type": "direct", "least_direct_gap_eV": 2.03, "sizes_of_the_largest_moments_within_atomic_spheres_μB": {"Fe": 4.07}}, "structure": {"cell": {"a": 3.137, "c": 11.36}, "sites": [["Cu", "2d", "1/3", "2/3", 0.2467], ["Fe", "1a", 0, 0, 0], ["Sc", "1b", 0, 0, 0.5], ["O", "2d", "1/3", "2/3", 0.0865], ["O", "2d", "1/3", "2/3", 0.4075]], "relaxed_in": "r²SCAN+U (U = 2.5 eV on Fe)", "starting_structure": "a calculated one from the Open Quantum Materials Database"}, "ground_state": {"method": "r²SCAN+U", "program": "dft", "energy_above_hull_meV_per_atom": 26, "band_gap_eV": 1.24, "magnetic_order": "antiferromagnetic"}, "notes_on_the_results": {"notes": ["The remaining notes are on the crystal's structure and ground state.", "In its magnetic order, a distortion shifts atoms by up to 0.01 Å, which is averaged out in the structure that is given."]}, "run_times": {"this_property": ["HSE06 single point with band energies (32 atoms, 25 k-points, bands at 6 k-points, spin-polarised): 1.9 min on 32 vCPUs (AMD EPYC)."]}}